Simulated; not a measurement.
{"material": "amorphous SiO₂/largely crystalline HfO₂ with an oxide layer of 50% Lu and 50% P", "family": "dipole layers between amorphous silica and largely crystalline hafnia", "design": {"dopant": "P", "codopant": "Lu", "share": 50}, "added_cations_1e14_per_cm2": {"Lu": 3.63, "P": 3.63}, "method": "Learned potentials made this structure. NEP89 quenched the two films, and PET-MAD relaxed them, and then, with every mass set to 25 u, melted the middle of the stack at 5000 K, held it at 3200 K for 4.5 ps, cooled it to 1400 K in 9 ps and then to 100 K, and relaxed it. r²SCAN at 500 eV (PAW, Γ point, dipole correction) then relaxed it for up to 12 steps, towards 0.12 eV/Å. Atoms tagged 0 stayed where the potentials put them, and those tagged 2 moved as one body. The undoped stacks' and crystalline oxides' values were calculated beforehand in the DFT code, with the same PAW files. A threshold shift is the vacuum step of a blank, which is the same stack with a layer of HfO₂, less this stack's. In trials with P alone, no chain of bonds joined the silica to the hafnia in 3 of 16 cells. The shift of such a cell is that of two separate faces with the oxide between them, and not of a bonded gate stack.", "check_against_measurements": "This method missed its check: for six elements, differences between mean shifts were 0.32 V off, where 0.25 was allowed and predicting no change gives 0.44. That supports a large change's direction, and not its size. The other quantities are unchecked. No measured shift was compared for Lu. No measured shift was compared for P.", "limits": "There is no silicon channel, gate metal or fixed charge, and the layer was put at the interface by hand. The potentials have no explicit long-range electrostatics. PET-MAD's energies favour large dipoles more than r²SCAN's do, so it probably exaggerates differences between layers. The slab's free faces can set its gap. The melt's height is fixed by an assumed volume for each oxide, which the added thickness mostly repeats.", "note": "This is one small glass. Its step scatters from glass to glass by 0.6 to 1.2 V, depending on the layer, so only the mean of many is a prediction. A state's shares are as the DFT code divides it among the atoms, and another division would give other shares.", "zero_of_the_shifts": "The blank only adds HfO₂ to HfO₂, which should shift nothing, yet its vacuum step lies 0.26 ± 0.05 V from that of the stack with no layer, for an unknown cause. So the zero of these shifts is unsure by about that much, and those from the blank were mostly more negative than the measured ones.", "threshold_shift_of_all_cells_V": {"mean": -0.295, "standard_error": 0.094, "cells": 126, "mean_from_the_stack_with_no_layer": -0.034}, "r2SCAN": {"vacuum_step_hafnia_less_silica_eV": -1.354, "slab_gap_eV": 3.608, "highest_filled_state_shares": {"Si": 0.01, "O": 0.87, "Hf": 0.02, "P": 0.0, "Lu": 0.1}, "lowest_empty_state_shares": {"Si": 0.0, "O": 0.38, "Hf": 0.62, "P": 0.0, "Lu": 0.0}, "threshold_shift_V": -1.048, "largest_force_left_eV_per_angstrom": 0.077, "dopants": {"Lu": {"effective_coordination_number": 4.95, "oxygen_bond_angstrom": 2.18, "share_of_its_oxygens_on_Si": 0.19, "share_of_its_oxygens_on_Hf": 0.44}, "P": {"effective_coordination_number": 3.95, "oxygen_bond_angstrom": 1.541, "share_of_its_oxygens_on_Si": 0.31, "share_of_its_oxygens_on_Hf": 0.38}}, "Si_O_Si_bridges": 44, "oxygens_on_one_Si": 8, "O_O_bonds": 0}, "structure_from_the_learned_potentials": {"cell_angstrom": [10.5, 10.5, 30.0], "elements": "Si O O O O O Si Si Si O O Si O O O O Si O Si O O Si Si O O O Si O O Si O O Si Si O Si O Si O O Si Si Si O O O O O Si O O O O O O O O O Si O O O Si O Si O Si O O O Si O Hf Hf Hf O O O O O O O O O O O O Hf Hf Hf O O Hf Hf Hf O Hf Hf O Hf Hf O O O O O Hf O O O Hf Hf O Hf O O O Hf O Hf O O O O O O O O Hf O O O O O O Hf Hf Hf O Hf O O O O O O P Lu O O P O O Lu O O Lu O O O O Lu O P O O P O", "tags": "111000101110100101011000000101000111100011001001010100101011011010010101222211222112211111121122212121211122111121112212211112222212212122211122111111111111111111111111", "positions_angstrom": [[9.112, 5.686, 11.445], [8.95, 5.086, 9.963], [4.921, 9.925, 10.285], [1.648, 9.165, 5.766], [3.771, 7.743, 5.388], [7.476, 1.032, 6.029], [0.496, 1.406, 11.637], [8.667, 5.42, 8.443], [6.665, 4.481, 12.564], [10.412, 0.895, 13.066], [6.304, 3.973, 11.035], [5.131, 8.196, 6.175], [7.853, 7.747, 14.691], [7.151, 5.95, 8.323], [3.136, 3.356, 7.332], [5.918, 5.688, 13.209], [9.757, 3.975, 6.42], [8.278, 4.777, 12.478], [4.71, 3.02, 7.304], [4.319, 2.359, 11.174], [1.682, 4.286, 9.574], [0.182, 9.459, 6.382], [2.316, 7.725, 6.085], [6.136, 0.165, 8.052], [9.752, 8.157, 6.045], [8.655, 4.036, 7.609], [6.038, 0.501, 6.492], [1.878, 9.798, 14.03], [9.465, 2.635, 5.615], [1.056, 4.246, 11.091], [4.958, 1.707, 6.366], [1.26, 6.576, 5.666], [10.224, 6.617, 6.23], [4.52, 8.572, 11.094], [2.1, 1.392, 11.875], [5.656, 2.668, 10.347], [2.221, 7.199, 13.987], [5.891, 5.716, 7.334], [1.317, 1.88, 8.633], [0.708, 3.971, 7.137], [6.314, 10.463, 9.641], [3.128, 2.594, 12.175], [0.189, 0.71, 8.792], [9.818, 6.382, 7.802], [4.198, 8.714, 14.902], [0.458, 9.828, 7.958], [9.933, 0.17, 5.667], [6.656, 1.392, 10.347], [9.016, 1.282, 6.383], [0.09, 2.932, 11.268], [6.062, 6.858, 6.16], [0.031, 0.46, 10.392], [9.345, 1.273, 8.004], [4.539, 5.926, 8.225], [3.692, 7.609, 10.073], [2.402, 7.455, 7.695], [8.577, 7.232, 11.401], [9.585, 5.311, 5.492], [0.448, 10.435, 14.261], [2.325, 4.013, 12.102], [4.741, 8.423, 7.746], [3.578, 8.849, 12.338], [7.477, 8.412, 11.375], [5.104, 2.772, 8.848], [2.994, 8.569, 13.839], [5.697, 9.625, 5.669], [1.774, 3.389, 8.202], [0.234, 5.534, 11.645], [5.662, 4.224, 6.734], [6.31, 3.123, 13.535], [3.788, 7.325, 8.502], [7.503, 9.405, 10.082], [4.376, 4.47, 24.172], [7.876, 9.722, 24.19], [6.126, 1.805, 23.075], [7.876, 0.69, 22.797], [6.138, 2.394, 20.766], [4.177, 7.435, 18.804], [6.128, 8.428, 24.559], [4.377, 3.216, 22.587], [7.88, 8.471, 22.604], [6.309, 10.211, 17.459], [7.906, 7.577, 18.842], [6.124, 5.617, 24.604], [6.123, 0.371, 24.611], [4.683, 5.282, 20.05], [5.518, 4.945, 17.408], [7.89, 8.542, 16.91], [4.226, 8.515, 20.453], [8.017, 8.613, 20.554], [6.111, 7.708, 20.813], [4.376, 0.689, 22.79], [0.842, 8.232, 20.514], [8.19, 3.355, 20.462], [4.376, 9.724, 24.187], [0.876, 0.69, 22.79], [0.876, 4.471, 24.177], [9.397, 5.879, 19.035], [4.378, 8.469, 22.603], [6.008, 6.296, 18.715], [7.875, 4.469, 24.175], [0.827, 6.79, 19.096], [2.626, 0.374, 24.608], [9.074, 9.946, 17.677], [6.216, 7.436, 16.927], [7.52, 10.417, 20.02], [2.628, 7.059, 23.084], [9.623, 3.178, 24.55], [9.477, 1.819, 20.91], [7.477, 5.103, 19.536], [2.723, 5.911, 19.013], [2.933, 0.813, 19.238], [9.629, 8.43, 24.56], [9.465, 0.736, 19.124], [4.013, 4.819, 15.153], [2.847, 1.882, 20.871], [7.877, 5.945, 22.792], [9.625, 1.808, 23.079], [0.875, 1.284, 18.188], [9.628, 7.061, 23.085], [2.628, 5.618, 24.605], [9.933, 9.627, 20.273], [4.679, 10.345, 19.767], [9.537, 7.196, 20.958], [2.65, 7.199, 20.972], [2.627, 3.178, 24.542], [0.872, 3.217, 22.593], [9.627, 0.373, 24.612], [2.626, 1.807, 23.073], [7.876, 3.218, 22.59], [2.283, 9.547, 19.91], [9.626, 5.618, 24.605], [0.878, 5.942, 22.791], [7.989, 2.15, 18.748], [0.876, 8.468, 22.603], [6.258, 1.016, 18.932], [0.876, 9.724, 24.186], [6.127, 7.06, 23.083], [6.125, 3.176, 24.544], [4.308, 3.378, 20.422], [2.518, 5.656, 17.11], [9.822, 4.426, 20.222], [4.378, 5.943, 22.786], [2.626, 8.43, 24.557], [9.546, 4.644, 17.425], [1.854, 2.774, 16.304], [8.196, 9.118, 14.171], [3.86, 3.729, 16.94], [2.78, 3.934, 19.118], [4.526, 2.152, 18.649], [1.533, 1.375, 16.738], [5.152, 2.179, 15.661], [0.547, 0.715, 15.721], [5.836, 5.949, 15.339], [2.834, 0.564, 17.006], [9.243, 6.928, 16.805], [2.014, 5.511, 15.059], [7.465, 10.058, 15.136], [7.848, 5.141, 15.603], [3.772, 2.606, 13.666], [9.74, 9.329, 14.391], [5.236, 10.321, 15.647], [5.444, 0.764, 13.685], [5.222, 2.192, 14.119], [5.956, 7.906, 11.524], [7.879, 9.373, 12.682], [9.226, 5.469, 16.135], [10.356, 5.322, 15.14]]}, "structure_after_r2SCAN": {"cell_angstrom": [10.5, 10.5, 30.0], "elements": "Si O O O O O Si Si Si O O Si O O O O Si O Si O O Si Si O O O Si O O Si O O Si Si O Si O Si O O Si Si Si O O O O O Si O O O O O O O O O Si O O O Si O Si O Si O O O Si O Hf Hf Hf O O O O O O O O O O O O Hf Hf Hf O O Hf Hf Hf O Hf Hf O Hf Hf O O O O O Hf O O O Hf Hf O Hf O O O Hf O Hf O O O O O O O O Hf O O O O O O Hf Hf Hf O Hf O O O O O O P Lu O O P O O Lu O O Lu O O O O Lu O P O O P O", "tags": "111000101110100101011000000101000111100011001001010100101011011010010101222211222112211111121122212121211122111121112212211112222212212122211122111111111111111111111111", "positions_angstrom": [[9.137, 5.636, 11.432], [8.978, 5.047, 9.946], [4.954, 9.896, 10.281], [1.648, 9.165, 5.766], [3.771, 7.743, 5.388], [7.476, 1.032, 6.029], [0.504, 1.362, 11.632], [8.667, 5.42, 8.443], [6.691, 4.429, 12.539], [10.427, 0.845, 13.06], [6.321, 3.945, 11.011], [5.131, 8.196, 6.175], [7.937, 7.584, 14.612], [7.151, 5.95, 8.323], [3.136, 3.356, 7.332], [5.953, 5.639, 13.188], [9.757, 3.975, 6.42], [8.305, 4.715, 12.455], [4.71, 3.02, 7.304], [4.347, 2.307, 11.163], [1.702, 4.269, 9.584], [0.182, 9.459, 6.382], [2.316, 7.725, 6.085], [6.136, 0.165, 8.052], [9.752, 8.157, 6.045], [8.655, 4.036, 7.609], [6.038, 0.501, 6.492], [1.87, 9.706, 13.962], [9.465, 2.635, 5.615], [1.084, 4.199, 11.102], [4.958, 1.707, 6.366], [1.26, 6.576, 5.666], [10.224, 6.617, 6.23], [4.552, 8.537, 11.076], [2.111, 1.329, 11.836], [5.676, 2.636, 10.333], [2.262, 7.111, 13.898], [5.891, 5.716, 7.334], [1.317, 1.88, 8.633], [0.708, 3.971, 7.137], [6.341, 10.437, 9.634], [3.15, 2.512, 12.16], [0.189, 0.71, 8.792], [9.818, 6.382, 7.802], [4.163, 8.664, 14.911], [0.458, 9.828, 7.958], [9.933, 0.17, 5.667], [6.685, 1.368, 10.33], [9.016, 1.282, 6.383], [0.11, 2.894, 11.277], [6.062, 6.858, 6.16], [0.024, 0.434, 10.383], [9.345, 1.273, 8.004], [4.539, 5.926, 8.225], [3.681, 7.602, 10.069], [2.402, 7.455, 7.695], [8.605, 7.181, 11.358], [9.585, 5.311, 5.492], [0.452, 10.347, 14.228], [2.353, 3.94, 12.112], [4.741, 8.423, 7.746], [3.644, 8.821, 12.34], [7.497, 8.354, 11.329], [5.104, 2.772, 8.848], [3.008, 8.504, 13.806], [5.697, 9.625, 5.669], [1.774, 3.389, 8.202], [0.257, 5.486, 11.645], [5.662, 4.224, 6.734], [6.311, 3.075, 13.508], [3.788, 7.325, 8.502], [7.53, 9.369, 10.05], [4.397, 4.33, 24.124], [7.897, 9.583, 24.142], [6.147, 1.666, 23.027], [7.897, 0.551, 22.75], [6.158, 2.239, 20.734], [4.218, 7.289, 18.762], [6.148, 8.288, 24.511], [4.398, 3.077, 22.539], [7.9, 8.332, 22.557], [6.329, 10.072, 17.439], [7.939, 7.421, 18.794], [6.145, 5.478, 24.557], [6.144, 0.232, 24.563], [4.733, 5.13, 20.018], [5.551, 4.798, 17.38], [7.939, 8.377, 16.858], [4.252, 8.361, 20.41], [8.048, 8.457, 20.506], [6.139, 7.548, 20.766], [4.397, 0.55, 22.742], [0.869, 8.087, 20.469], [8.213, 3.204, 20.414], [4.396, 9.585, 24.139], [0.896, 0.551, 22.743], [0.897, 4.332, 24.13], [9.434, 5.719, 18.994], [4.399, 8.33, 22.556], [6.045, 6.15, 18.687], [7.895, 4.33, 24.128], [0.852, 6.649, 19.049], [2.647, 0.234, 24.56], [9.098, 9.782, 17.649], [6.26, 7.291, 16.883], [7.554, 10.263, 19.982], [2.648, 6.92, 23.036], [9.643, 3.038, 24.503], [9.494, 1.668, 20.866], [7.514, 4.946, 19.483], [2.744, 5.78, 18.953], [2.967, 0.658, 19.208], [9.65, 8.291, 24.513], [9.481, 0.584, 19.087], [4.059, 4.676, 15.106], [2.873, 1.736, 20.825], [7.897, 5.806, 22.744], [9.646, 1.669, 23.031], [0.909, 1.125, 18.156], [9.648, 6.922, 23.038], [2.649, 5.479, 24.557], [9.955, 9.468, 20.224], [4.707, 10.197, 19.748], [9.564, 7.042, 20.914], [2.674, 7.046, 20.924], [2.648, 3.039, 24.495], [0.892, 3.078, 22.545], [9.648, 0.234, 24.564], [2.647, 1.668, 23.026], [7.896, 3.079, 22.542], [2.318, 9.395, 19.881], [9.647, 5.479, 24.557], [0.898, 5.803, 22.743], [8.009, 1.998, 18.707], [0.897, 8.329, 22.556], [6.281, 0.862, 18.911], [0.897, 9.585, 24.138], [6.148, 6.921, 23.036], [6.146, 3.036, 24.496], [4.333, 3.238, 20.385], [2.561, 5.528, 17.055], [9.849, 4.276, 20.184], [4.398, 5.804, 22.739], [2.647, 8.291, 24.51], [9.61, 4.482, 17.382], [1.903, 2.614, 16.285], [8.219, 8.977, 14.129], [3.882, 3.585, 16.916], [2.814, 3.81, 19.076], [4.546, 2.005, 18.609], [1.57, 1.216, 16.715], [5.188, 2.085, 15.634], [0.564, 0.584, 15.702], [5.897, 5.783, 15.33], [2.864, 0.392, 16.963], [9.287, 6.766, 16.75], [2.088, 5.41, 14.98], [7.47, 9.872, 15.121], [7.921, 4.967, 15.552], [3.79, 2.456, 13.649], [9.752, 9.239, 14.341], [5.26, 10.233, 15.636], [5.538, 0.685, 13.662], [5.261, 2.101, 14.091], [5.98, 7.83, 11.451], [7.877, 9.287, 12.658], [9.292, 5.305, 16.093], [10.424, 5.172, 15.097]]}, "run_times": ["melt and quench of 2 cells with the learned potential PET-MAD, 64 runs (168 atoms): 2,691 to 5,800 s each on 4 vCPUs (AMD EPYC, Intel Xeon).", "r²SCAN relaxation, 128 runs (168 atoms): 142 to 1,393 s each on 16 vCPUs (AMD EPYC, Intel Xeon).", "HSE06 single point, 4 runs (168 atoms): 432 to 876 s each on 16 vCPUs (AMD EPYC, Intel Xeon)."]}